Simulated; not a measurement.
{"formula": "Bi2Ge0.5Mn0.5Te4", "space_group": "R-3m", "property": "random alloy", "of": {"alloy": "Bi2Ge1-xMnxTe4", "x": 0.5}, "method": {"name": "r²SCAN+rVV10 on a special quasirandom cell of 112 atoms, at 0 K and without the entropy of mixing; the gap is HSE06's without spin–orbit coupling, from that cell's highest filled level to its lowest empty one", "program": "The DFT code, and icet 4.0 for the arrangement", "known_error": "We have no test on such alloys, and in our tests on seven alloys with a gap and no moments, whose interaction parameters were between 0 and 0.25 eV, those lay 0.03 eV from measured or fitted values on average, usually above."}, "notes": ["In our tests two codes' mixing energies differed by up to 1.3 meV per atom, which here would be 0.04 eV in the interaction parameter.", "Without a U, r²SCAN's gap in a compound with moments on an open d shell can be several times too narrow, or missing.", "r²SCAN+rVV10 can choose the wrong magnetic order for an end member, or give one to a crystal that really has none.", "Spin–orbit coupling is left out, which may narrow the gap.", "The distances are means over each shared site's 6 nearest atoms."], "structure": {"cell": {"a": 4.324, "c": 41.679}, "sites": [["Bi", "6c", 0, 0, 0.4222], [{"Ge": 0.5, "Mn": 0.5}, "3a", 0, 0, 0], ["Te", "6c", 0, 0, 0.1306], ["Te", "6c", 0, 0, 0.2952]], "relaxed_in": "r²SCAN+rVV10", "starting_structure": "one between the relaxed Bi2GeTe4 and Bi2MnTe4, both begun in the structure of Bi2GeTe4, which is a calculated one from the Materials Project"}, "values": {"band_gap_eV": null, "mixing_energy_meV_per_atom": -1.4, "interaction_parameter_eV_per_shared_site": -0.04, "formation_energy_eV_per_atom": -0.27, "net_spin_moment_μB_per_atom": 0.0, "mean_sizes_of_spin_moments_in_atomic_spheres_μB": {"Mn": 4.45}, "density_g_per_cm3": 7.32, "volume_Å3_per_atom": 32.13, "volume_above_vegards_law_percent": -0.3, "mean_nearest_neighbour_distances_Å": {"Ge–Te": 2.99, "Mn–Te": 2.93}}, "ground_state": {"method": "r²SCAN+rVV10", "program": "dft", "energy_above_hull_meV_per_atom": 15}, "notes_on_the_results": {"notes": ["Its gap in HSE06 has no value. The magnetic cell is over our size limit for HSE06, of about 1370 valence electrons.", "Among measured and predicted phases the hull is of Bi2Te3 (R-3m), BiGeTe3 (P-31m), MnTe (P4/nmm) and Ge, and lies 16 meV per atom below the end members in this structure, from which the mixing energy is taken.", "The cell's spins were started in the antiferromagnetic order that was found for Bi2MnTe4. No other start was tried, so a lower state may exist, and a real alloy's spins may be disordered. The mixing energy is taken from each end member's own lowest state, which for Bi2GeTe4 has no moments.", "The structure is the supercell's average, in Bi2GeTe4's symmetry, and the atoms lie up to 0.06 Å from its sites. A learned potential took the relaxation's first steps, and DFT finished it.", "The formation energy is relative to rhombohedral Bi, diamond Ge, antiferromagnetic δ-Mn (lower in r²SCAN+rVV10 than its usual form) and trigonal Te.", "The MnTe on the hull lies 12 meV per atom below its usual form, which is in space group P6_3/mmc (COD 1537607)."]}, "run_times": {"this_property": ["r²SCAN+rVV10 single point, 2 runs (7 atoms): 4 s (64 k-points) and 17 s (49 k-points, spin-polarised) on 4 vCPUs.", "r²SCAN+rVV10 relaxation, 2 runs (7 atoms, 7 steps): 17 s (196 k-points) and 20 s (49 k-points) on 4 vCPUs (Intel Xeon).", "r²SCAN+rVV10 single point with band energies (7 atoms, 98 k-points, bands at 89 k-points): 5 s on 16 vCPUs (AMD EPYC).", "r²SCAN+rVV10 single point with band energies, 2 runs (7 atoms, 98 k-points): 9 s (bands at 50 k-points) and 20 s (bands at 11 k-points) on 4 vCPUs (AMD EPYC).", "r²SCAN+rVV10+SOC single point with band energies (7 atoms, 64 k-points, bands at 9 k-points): 28 s on 4 vCPUs (Intel Xeon Platinum 8488C).", "r²SCAN+rVV10+SOC single point with density of states (7 atoms, 100 k-points, 800-point k-mesh for the density of states): 2.4 min on 4 vCPUs (Intel Xeon 6975P-C).", "The learned potential PET-OMat, first guess at the structure, which DFT may not use (7 atoms): 15 s on 4 vCPUs (AMD EPYC).", "r²SCAN+rVV10 single point, 8 runs (spin-polarised): from 6 s (7 atoms, 64 k-points, light settings) to 19 s (7 atoms, 200 k-points) on 4 vCPUs (AMD EPYC), summing to 79 s.", "r²SCAN+rVV10 single point, 4 runs (spin-polarised): from 8 s (14 atoms, 32 k-points, light settings) to 7.1 min (112 atoms, 12 k-points) on 16 vCPUs (AMD EPYC), summing to 7.7 min.", "r²SCAN+rVV10 relaxation, 2 runs (7 atoms, 49 k-points, spin-polarised): 12 s (5 steps) and 17 s (8 steps) on 4 vCPUs (AMD EPYC).", "r²SCAN+rVV10 relaxation, 4 runs (spin-polarised): from 13 s (7 atoms, 100 k-points, 6 steps) to 15 s (7 atoms, 200 k-points, 6 steps) on 16 vCPUs (AMD EPYC), summing to 58 s.", "r²SCAN+rVV10 relaxation (112 atoms, 9 k-points, spin-polarised, 2 steps): 3.7 min on 32 vCPUs (AMD EPYC).", "r²SCAN+rVV10 single point with band energies, 8 runs (spin-polarised): from 13 s (14 atoms, 100 k-points, bands at 12 k-points) to 35 min (112 atoms, 12 k-points, bands at 43 k-points) on 16 vCPUs (AMD EPYC), summing to 2.3 h.", "The learned potential PET-OMat, relaxations of the shaken end members, with the choice of their supercell (112 atoms): 85 s on 4 vCPUs (Intel Xeon).", "icet and the learned potential PET-OMat, search for a special quasirandom structure, and its relaxation to start DFT from (112 atoms): 38 s on 4 vCPUs (Intel Xeon).", "r²SCAN+rVV10 relaxation, unconverged (112 atoms, 9 k-points, spin-polarised, 6 steps): 13 min on 32 vCPUs (AMD EPYC).", "Together these used 49 vCPU-hours.", "Of these, the runs added for a random alloy's supercell (methods run: r²SCAN+rVV10, a learned potential) used 49 vCPU-hours.", "A calculation may also rest on runs that weren't added for it.", "Its runs, timed or not, include those on its pure end members."]}}